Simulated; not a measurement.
{"formula": "K7CaY2B15O30", "space_group": "R32", "property": "orbital make-up of the electronic states", "method": {"name": "r²SCAN, with Löwdin's projections of the states", "program": "our DFT code", "known_error": "In our tests on 61 crystals, our DFT code and VASP agreed within 0.05 eV on a centre and 1 point on a share nine times in ten, but another choice of orbitals often changes a share by 10 to 60% of itself, and typically moves a centre by 0.1 eV, or by 0.3 for an early metal's d and 0.7 for a metal's p."}, "notes": ["Our DFT code projects the states on free atoms' orbitals, made orthogonal by Löwdin's method, and our own script averages over energy, so counts and shares are approximate.", "A shell's centre is the mean energy of the middle 80% of its filled states, over all its element's atoms, and its marks are the means around their 10% and 90% points. Its count includes its share of the bonds, so a formally empty shell has one too.", "What a shell has below the lowest energy that is counted, as in the 2s bands of N, O and F, is left out, so its count can be short.", "Energies are from the valence-band top, and states are counted down to −12 eV, or −17 for K 3p. A shell may have gaps between its marks, so its centre is a mean and needn't be a level. Weight in a distant band can pull a mark far out, and the centre too.", "The shares of the highest filled and the lowest empty state are means over any states that are degenerate with them. Those within 0.3 eV can differ, since a flatter band nearby can outweigh that state.", "The empty d shell of Ca is projected on for the shares, and not for the counts.", "The d shells of Ca and Y are wide enough to take in part of the neighbours' states, so their weight in the filled states can be too high.", "The remaining notes are on the crystal's structure and ground state.", "The gap in r²SCAN is typically 20 to 30% too narrow, by our tests."], "caution": "Some of these results are doubtful; see the notes after them.", "structure": {"cell": {"a": 13.296, "c": 14.939}, "sites": [["K", "3a", 0, 0, 0], ["K", "9d", 0.4924, 0, 0], ["K", "9e", 0.4657, 0, 0.5], ["Ca", "3b", 0, 0, 0.5], ["Y", "6c", 0, 0, 0.2785], ["B", "9d", 0.7505, 0, 0], ["B", "18f", 0.0804, 0.5578, 0.2748], ["B", "18f", 0.0963, 0.8687, 0.1382], ["O", "18f", 0.0041, 0.8178, 0.0797], ["O", "18f", 0.0096, 0.4899, 0.204], ["O", "18f", 0.0321, 0.5951, 0.3394], ["O", "18f", 0.0589, 0.1425, 0.6129], ["O", "18f", 0.0578, 0.1628, 0.2027]], "relaxed_in": "r²SCAN", "starting_structure": "a measured one from the Crystallography Open Database"}, "values": {"filled_shells": {"K 3p": {"electrons_per_atom": 6.0, "centre_eV": -11.42, "lower_mark_eV": -11.5, "upper_mark_eV": -11.2}, "Y 4d": {"electrons_per_atom": 1.1, "centre_eV": -2.58, "lower_mark_eV": -4.8, "upper_mark_eV": -0.7}, "B 2p": {"electrons_per_atom": 1.1, "centre_eV": -4.54, "lower_mark_eV": -7.0, "upper_mark_eV": -2.0}, "O 2p": {"electrons_per_atom": 5.0, "centre_eV": -2.49, "lower_mark_eV": -6.6, "upper_mark_eV": -0.4}}, "shares_within_0.3_eV_of_the_valence_band_top_percent": {"O 2p": 96, "B 2p": 1, "the rest": 3}, "shares_within_0.3_eV_of_the_conduction_band_bottom_percent": {"O 2p": 2, "B 2p": 2, "Ca 3d": 1, "the rest": 94}, "shares_of_the_highest_filled_state_percent": {"O 2p": 97, "the rest": 2}, "shares_of_the_lowest_empty_state_percent": {"B 2p": 1, "Ca 3d": 1, "O 2p": 1, "the rest": 96}}, "ground_state": {"method": "r²SCAN", "program": "our DFT code", "energy_above_hull_meV_per_atom": 2, "magnetic_order": "none"}, "notes_on_the_results": {"notes": ["The highest energy at which K 3p holds most of the states is −11.16 eV, and the next band begins 2.85 eV above that.", "The rest of the states lies in shells that aren't named, such as most elements' outer s, or in no orbital, as between the atoms. At the conduction-band bottom it is so large that the named shells are a poor description. Most metals' empty p shells aren't projected on, so their neighbours' counts and shares take in part of that weight."]}, "run_times": {"this_property": ["Our DFT code, r²SCAN single point with density of states, 2 runs (55 atoms, 3×3×3 k-mesh, 6×6×6 k-mesh for the density of states): 2.4 to 2.7 min each on 16 vCPUs (AMD EPYC).", "Of these, the runs added for the analysis of the shells (methods run: r²SCAN) used 39 vCPU-minutes.", "Of these, the runs added for the analysis of the band edges (methods run: r²SCAN) used 44 vCPU-minutes.", "A calculation may also rest on runs that weren't added for it."]}}